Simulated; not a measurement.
{"formula": "Fe2Ni9Sn", "space_group": "P4/mmm", "property": "orbital make-up of the electronic states", "method": {"name": "r²SCAN, with Löwdin's projections of the states", "program": "our DFT code", "known_error": "In our tests on 61 crystals, our DFT code and VASP agreed within 0.05 eV on a centre and 1 point on a share nine times in ten, but another choice of orbitals often changes a share by 10 to 60% of itself, and typically moves a centre by 0.1 eV, or by 0.3 for an early metal's d and 0.7 for a metal's p."}, "notes": ["Our DFT code projects the states on free atoms' orbitals, made orthogonal by Löwdin's method, and our own script averages over energy, so counts and shares are approximate.", "A shell's centre is the mean energy of the middle 80% of its filled states, over all its element's atoms, and its marks are the means around their 10% and 90% points. Its count includes its share of the bonds, so a formally empty shell has one too.", "Energies are from the Fermi level, and states are counted down to −12 eV, or −17 for Sn 5s and Sn 5p. A shell may have gaps between its marks, so its centre is a mean and needn't be a level. Weight in a distant band can pull a mark far out, and the centre too.", "Densities of states are of both spins, and are converged to about 5%, except beside narrow peaks and in dips. Those at the Fermi level are averaged over about 0.1 eV, so beside a steep edge they take in its tail.", "The rest of the states lies in shells that aren't named, such as most elements' outer s, or in no orbital, as between the atoms. Most metals' empty p shells aren't projected on, so their neighbours' counts and shares take in part of that weight.", "These states are calculated without spin–orbit coupling, which would split Sn 5p.", "The remaining notes are on the crystal's structure and ground state.", "r²SCAN puts the magnetic metals Cr, Fe and Co too low in energy beside many of their compounds, so one that has been made can seem unstable, most of all where that element is among its competing phases.", "r²SCAN can give a metal moments that are too large, or that the real one lacks, and can choose the wrong order."], "caution": "The crystal's structure or ground state is in some doubt; see the notes after the results.", "structure": {"cell": {"a": 3.587, "c": 10.673}, "sites": [["Fe", "2g", 0, 0, 0.3394], ["Ni", "1c", 0.5, 0.5, 0], ["Ni", "2e", 0, 0.5, 0.5], ["Ni", "2h", 0.5, 0.5, 0.3389], ["Ni", "4i", 0, 0.5, 0.1811], ["Sn", "1a", 0, 0, 0]], "relaxed_in": "r²SCAN", "starting_structure": "a calculated one from the Alexandria database"}, "values": {"filled_shells": {"Fe 3d": {"electrons_per_atom": 6.5, "centre_eV": -3.81, "lower_mark_eV": -5.5, "upper_mark_eV": -1.4}, "Ni 3d": {"electrons_per_atom": 8.8, "centre_eV": -2.31, "lower_mark_eV": -4.2, "upper_mark_eV": -1.0}, "Sn 5s": {"electrons_per_atom": 1.5, "centre_eV": -8.78, "lower_mark_eV": -11.1, "upper_mark_eV": -3.2}, "Sn 5p": {"electrons_per_atom": 3.1, "centre_eV": -4.74, "lower_mark_eV": -7.5, "upper_mark_eV": -1.8}}, "states_at_the_fermi_level_per_eV_per_atom": 0.54, "mean_states_per_eV_per_atom_in_ranges_from_the_fermi_level": {"−1.5 to 0 eV": 1.38, "−0.3 to 0 eV": 0.46, "0 to 0.3 eV": 0.59, "0 to 1.5 eV": 0.79}, "shares_at_the_fermi_level_percent": {"Ni 3d": 82, "Fe 3d": 4, "Sn 5p": 3, "Sn 5s": 1, "the rest": 10}, "states_at_the_fermi_level_per_eV_per_atom_of_its_element": {"Fe 3d": 0.14, "Ni 3d": 0.59, "Sn 5s": 0.04, "Sn 5p": 0.2}}, "ground_state": {"method": "r²SCAN", "program": "our DFT code", "energy_above_hull_meV_per_atom": 18, "magnetic_order": "ferromagnetic", "kind_of_order_is_decided_in_this_method": false}, "notes_on_the_results": {"notes": ["Within 1.5 eV of the Fermi level the density of states, per eV and atom and averaged over about 0.1 eV, is highest (3.17) at the lower end of that range. Within 1.5 eV of the Fermi level it is lowest (0.38) at the upper end of that range.", "The remaining notes are on the crystal's structure and ground state.", "The magnetic order is undecided, since the lowest states are too close to rank with confidence."]}, "run_times": {"this_property": ["Our DFT code, r²SCAN single point with density of states (12 atoms, 400 k-points, 1,944-point k-mesh for the density of states, spin-polarised): 60 s on 16 vCPUs (AMD EPYC)."]}}